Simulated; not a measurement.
{"formula": "Ca5Te4Se", "space_group": "Immm", "property": "refractive index and optical absorption", "method": {"name": "r²SCAN+rVV10 by independent particles, moved to HSE06's gap, without excitons, local fields, phonons or spin–orbit coupling", "program": "dft", "known_error": "In our tests on 54 crystals with direct gaps over 1.2 eV, it missed the refractive index measured below the gap by 3% on average, while Abbe numbers were about a quarter too high, and absorption near the edge was often only half the measured."}, "notes": ["If p, d or f levels of Te form a band edge, spin–orbit coupling mixes them, which can brighten a weak or forbidden transition, though not one that parity forbids, and can shrink the spread between polarisations.", "The onsets share the error of HSE06's gap. In our tests on 150 semiconductors to which it gave 1 to 4 eV, HSE06 missed the measured gap by 0.3 eV on average, and was up to about 1 eV too narrow in ionic ones.", "Coordinates of k are in the reciprocal axes of the conventional cell.", "The remaining notes are on the crystal's structure and ground state.", "The gap in r²SCAN+rVV10 is typically 20 to 30% too narrow, by our tests.", "With spin–orbit coupling a gap in r²SCAN+rVV10 is usually too narrow, so it needn't be nearer the real one than the gap without."], "caution": "Some of these results are doubtful; see the notes after them.", "structure": {"cell": {"a": 4.417, "b": 6.276, "c": 22.169}, "sites": [["Ca", "2a", 0, 0, 0], ["Ca", "4i", 0, 0, 0.2018], ["Ca", "4i", 0, 0, 0.4077], ["Te", "4j", 0.5, 0, 0.0995], ["Te", "4j", 0.5, 0, 0.3034], ["Se", "2d", 0.5, 0, 0.5]], "relaxed_in": "r²SCAN+rVV10", "starting_structure": "a calculated one from the Alexandria database"}, "values": {"refractive_index_at_long_wavelengths": 2.4, "electronic_permittivity": 5.78, "refractive_index_at_589_nm": 2.57, "birefringence_at_long_wavelengths": 0.003, "birefringence_at_589_nm": 0.004, "abbe_number": null, "onset_of_direct_absorption_at_1_per_μm_eV": 3.35, "onset_above_band_gap_eV": 1.06, "onset_of_direct_absorption_at_10_per_μm_eV": 3.51, "direct_absorption_at_589_nm_per_μm": 0, "efficiency_of_an_ideal_solar_cell_0.5_μm_thick_by_direct_absorption_percent": 1.7}, "ground_state": {"method": "r²SCAN+rVV10", "program": "dft", "energy_above_hull_meV_per_atom": 17, "magnetic_order": "none"}, "notes_on_the_results": {"notes": ["Every transition is moved up by 0.41 eV, which makes the least direct gap 2.56 eV, as in HSE06. The band gap in HSE06 is 2.29 eV, and without phonons nothing is absorbed between the two.", "The transition across r²SCAN+rVV10's least direct gap, at the zone-boundary point k = (0, 0, 1), is forbidden or nearly so: its Kane energy 2|p|²/m is under 0.01 eV. The first transition at that point whose mean Kane energy is 1 eV or more lies 0.76 eV higher.", "Direct absorption that is under 1 per μm, but can still matter in a thick piece, begins at the least direct gap of 2.56 eV.", "Some polarisation reaches 1 per μm at 3.32 eV, and at 3.40 eV all of them do, a spread of 0.08 eV. By axis, it is first reached at 3.32 eV along a, 3.39 eV along b and 3.40 eV along c.", "Up to 10 eV, the mean ε₂, smoothed, has a peak of 9.7 at 6.0 eV.", "The mean index rises by 0.1474 from 656 to 486 nm, for an Abbe number of 10.7, which doesn't count, since the crystal absorbs at or near those wavelengths.", "Sunlight (AM1.5G) offers 9.1 mA/cm² above the band gap of 2.29 eV, of which a film 500 nm thick on a mirror, with no reflection at its front, absorbs 0.9 by direct transitions. With only the radiative loss of a perfect absorber with that gap, a film's efficiency would be 1.7%.", "Spin–orbit coupling, which is left out, narrows the least direct gap by 0.23 eV, and may move the onsets by as much."]}, "run_times": {"this_property": ["HSE06 single point with band energies (10 atoms, 25 k-points, bands at 2 k-points): 19 s on 16 vCPUs (AMD EPYC).", "r²SCAN+rVV10 single point with independent-particle optics, 2 runs (10 atoms, 64 k-points): 38 s (1 k-point for the optics, 45 empty bands) and 5.0 min (79 empty bands) on 4 vCPUs (AMD EPYC).", "Together these used 27 vCPU-minutes."]}}